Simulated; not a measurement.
{"property": "hyperfine couplings of a paramagnetic defect, as ESR and ENDOR would see them", "host": "wurtzite ZnO", "formula": "ZnO", "defect": "In on a site of Zn next to a vacancy of Zn", "symbol": "In_Zn–v_Zn", "charge": 0, "spin_S": "1/2", "method": "Every coupling is calculated by DFT, and not measured, in the plane-wave PAW program VASP 6.6.1 (a patched build), with the tensors as in Szász, Hornos, Marsman and Gali (Phys. Rev. B 88, 075202). Each is under its method's name: the screened hybrid HSE06; DD-PBE0, an unscreened hybrid with a share of 1/ε∞ = 0.229 of exact exchange (with ε∞ from r²SCAN in our DFT code); the meta-GGA r²SCAN; or the GGA PBEsol. With less exact exchange a trapped carrier tends to spread further. The cell has 140 sites, on r²SCAN's lattice from our DFT code, with the Γ point alone, a cutoff of 400 eV and the PAW files In_d, O and Zn_GW. The starting structure and the spin came from an earlier search over sites, shapes and spins, in r²SCAN and HSE06 in our DFT code. HSE06 relaxed it at that spin, aiming at forces under 0.05 eV/Å. Each method was then made self-consistent at that one structure and spin, from HSE06's orbitals. To show the one k-point's error, which is probably smaller in the hybrids, PBEsol was also run on a 2×2×2 Monkhorst–Pack mesh. The contact term includes VASP's perturbative term for the core's polarisation at O, which VASP finds with a GGA's potential in every method. It leaves out the frozen core's polarisation at In and Zn. The calculation is scalar-relativistic, with no spin–orbit coupling, and so has no g shift and no orbital term. It has no vibrations either. Nuclear spins, moments and abundances are from EasySpin's table, after Stone (IAEA INDC(NDS)-0658 and 0650). For Zn the quadrupole moment is from Stone's later table (INDC(NDS)-0833).", "lab_check": "For nuclei other than transition-metal guests' own, the method passed its check against 73 measured couplings of 45 centres: HSE06's median error in a coupling's size was 7%, with 65 within 30%. DD-PBE0's was 7%, r²SCAN's 10% and PBEsol's 19%. HSE06's median error in 16 measured quadrupole couplings' sizes was 8%, and 58 of 71 centres had the point group of their source's model. Signs weren't checked, and many of the measured values were read from abstracts or from others' tables. Another 8 measured centres have no finished calculation.", "known_error": "In tests in HSE06 on a few centres, the largest coupling of the atom with the most spin changed by up to 7% in a cell twice as large (5 centres, in SiC, AlN, Si₃N₄ and HfO₂), by up to 3% with a higher cutoff and finer grids (9 centres), and by under 1% when relaxed further (10). In the first two of those tests, weaker couplings changed by up to 11% and 6%. All of those were at the Γ point. For five more centres in smaller cells of InGaZnO₄, In₂O₃ and ZnO, three of them at a mean-value point, the higher cutoff and finer grids changed none by over 4%. In narrower gaps the spin reaches further, and the errors are larger: for Se⁺ in Si, in PBEsol, 512 sites on a mesh changed the nearest Si's coupling by about 20%, and a weaker one by over a factor of two. Each PAW file was tested on a few small radicals or free ions, against all-electron X2C in PySCF in the same functional, with the coupling's operator by our own code. Each isotope below has VASP's error in a for the worst test with s-like spin, and for the worst with pure p or d spin, whose a comes from polarisation alone, where there was such a test. Those errors are percentages of the all-electron HSE06 value, and a positive one lies on the side away from zero. With p or d spin, much of r²SCAN's and PBEsol's difference from HSE06 in a is this error in the core's treatment, so b and the atoms' spins compare the functionals more fairly. The field gradients weren't tested in that way. Quadrupole couplings of B, Zn, Ga, Ge and In may be somewhat off. Searching 61 defects again, with three times the random moves, found a lower state at 7 of their 183 stable charges (4%).", "definitions": "Couplings are for H = S·A·I, with the state's whole spin S, and include the sign of the isotope's magnetic moment. The isotropic part a is the contact term. The axial part b is half of the dipolar principal value of largest size, so an axial tensor has a + 2b along its axis and a − b across it. At g = 2, 28.0 MHz splits a line by 1 mT. Vzz is the electric field gradient's principal value of largest size, and η is |Vxx − Vyy|/|Vzz|. In the methods other than HSE06, b and Vzz are from the principal values whose axes lie nearest to HSE06's. An atom's spin is the net spin, in electrons, of all the space that is nearer to it than to any other atom, so a vacancy's is shared among its neighbours. The parts by angular momentum are those within its PAW sphere, which misses much of a diffuse orbital and can take in some of a neighbour's. Places are in Å from the defect's middle. They and the axes are in the Cartesian frame of the primitive cell below. A small v is a vacancy.", "structure_in_HSE06": {"in_words": "One In lies on a 4-fold site of Zn, with 4 O at 1.98 to 2.16 Å. A 4-fold site of Zn is empty, 2.94 Å from the In.", "atoms_as_element_x_y_z_spin": ["In -0.77 0.45 1.17 0.00", "O 0.94 -0.51 0.96 0.01", "O -2.55 -0.50 0.78 0.00", "O -0.84 2.47 0.79 0.00", "O -0.97 0.58 -1.65 0.01", "O 0.79 -2.46 -1.83 0.01", "O -0.85 0.48 3.32 0.00", "O 2.62 0.62 -1.87 0.86"]}, "spin_on_all_atoms_by_element": {"HSE06": {"In": 0.0, "O": 0.98, "Zn": 0.02}, "DD-PBE0": {"In": 0.0, "O": 0.98, "Zn": 0.02}, "r²SCAN": {"In": 0.0, "O": 0.92, "Zn": 0.08}, "PBEsol": {"In": 0.0, "O": 0.87, "Zn": 0.13}, "PBEsol on the mesh": {"In": 0.0, "O": 0.87, "Zn": 0.13}}, "isotopes": {"¹¹⁵In": {"I": "9/2", "γ/2π_MHz/T": 9.386, "Q_barn": 0.77, "natural_abundance_percent": 95.71, "tests_on_radicals": {"with s-like spin": {"all_electron_a_in_HSE06_MHz": 3007, "VASP's_error_percent": {"HSE06": -3, "r²SCAN": 0, "PBEsol": 1}}, "with pure p spin": {"all_electron_a_in_HSE06_MHz": -489, "VASP's_error_percent": {"HSE06": -3, "r²SCAN": 2, "PBEsol": -2}}, "VASP's_error_in_b_in_HSE06_percent": 0}}, "¹⁷O": {"I": "5/2", "γ/2π_MHz/T": -5.774, "Q_barn": -0.0256, "natural_abundance_percent": 0.038, "tests_on_radicals": {"with s-like spin": {"all_electron_a_in_HSE06_MHz": -275, "VASP's_error_percent": {"HSE06": 3, "r²SCAN": 15, "PBEsol": 6}}, "with pure p spin": {"all_electron_a_in_HSE06_MHz": -58.8, "VASP's_error_percent": {"HSE06": 5, "r²SCAN": 69, "PBEsol": 19}}, "VASP's_error_in_b_in_HSE06_percent": 2}}, "⁶⁷Zn": {"I": "5/2", "γ/2π_MHz/T": 2.669, "Q_barn": 0.122, "natural_abundance_percent": 4.1, "tests_on_radicals": {"with s-like spin": {"all_electron_a_in_HSE06_MHz": 577, "VASP's_error_percent": {"HSE06": -2, "r²SCAN": -1, "PBEsol": 0}}, "VASP's_error_in_b_in_HSE06_percent": 3}}}, "about_the_shells": "No symmetry was imposed on the runs. The approximate point group has those of the crystal's operations that keep the nearby atoms within 0.07 Å (0.2 Å in a flexible network, if its bonds match), and the main spins and their couplings within 15%, in HSE06 or on a mesh if one was run. Spins and tensors are averaged over it, since the supercell and its k-point often have less symmetry than the defect. Where they split like nuclei by more than that, the group found is too low. A shell is the nuclei of one element that lie about as far from the defect's middle and whose principal values match within about 5% of the largest, by symmetry or by chance. Its values are their mean, and its place, neighbours and axis are those of one of them. Only the defect's own atoms, those with the most spin and the most strongly coupled are given, and none that lies nearly as close to the defect's image in the next cell. The values are for one frozen structure, whose spin can be gathered on fewer atoms than ESR finds. A real centre that hops or tunnels between like distortions shows their average, and one on another of the host's sites may differ.", "approximate_point_group": "C1", "shells": [{"nucleus": "¹¹⁵In", "count": 1, "role": "the defect's own", "place_Å": "-0.77 0.45 1.17", "from_the_nearest_atom_with_the_most_spin_Å": 4.56, "neighbours": "4 O at 1.98 to 2.16 Å", "spin_on_each_atom": {"HSE06": 0.0, "DD-PBE0": 0.0, "r²SCAN": 0.0, "PBEsol": 0.0, "PBEsol on the mesh": 0.0}, "isotropic_a_MHz": {"HSE06": -3.48, "DD-PBE0": -3.73, "r²SCAN": -6.31, "PBEsol": -6.13, "PBEsol on the mesh": -6.58}, "axial_b_MHz": {"HSE06": 0.14, "DD-PBE0": 0.13, "r²SCAN": 0.02, "PBEsol": -0.02, "PBEsol on the mesh": -0.03}, "principal_values_in_HSE06_MHz": [-3.72, -3.53, -3.21], "axis_of_b_in_HSE06": "0.75 -0.01 -0.66", "quadrupole_coupling_eQVzz/h_MHz": {"HSE06": 263, "DD-PBE0": 262, "r²SCAN": 248, "PBEsol": 243, "PBEsol on the mesh": 243}, "η_in_HSE06": 0.88}, {"nucleus": "¹⁷O", "count": 1, "role": "the one with the most spin in HSE06", "place_Å": "2.62 0.62 -1.87", "neighbours": "3 Zn at 2.00 to 2.01 Å", "spin_on_each_atom": {"HSE06": 0.863, "DD-PBE0": 0.848, "r²SCAN": 0.554, "PBEsol": 0.406, "PBEsol on the mesh": 0.423}, "spin_in_its_sphere_in_HSE06": {"s": 0.013, "p": 0.686}, "isotropic_a_MHz": {"HSE06": -55.5, "DD-PBE0": -52.8, "r²SCAN": -67.9, "PBEsol": -17.0, "PBEsol on the mesh": -17.9}, "core's_part_of_a_in_HSE06_MHz": 109, "axial_b_MHz": {"HSE06": -126, "DD-PBE0": -125, "r²SCAN": -81.9, "PBEsol": -58.0, "PBEsol on the mesh": -60.0}, "principal_values_in_HSE06_MHz": [-308, 70.9, 70.8], "axis_of_b_in_HSE06": "0.82 0.47 -0.32", "quadrupole_coupling_eQVzz/h_MHz": {"HSE06": -13.2, "DD-PBE0": -12.9, "r²SCAN": -6.47, "PBEsol": -2.99, "PBEsol on the mesh": -3.24}, "η_in_HSE06": 0.02}, {"nucleus": "⁶⁷Zn", "count": 1, "place_Å": "2.37 2.45 -1.12", "from_the_nearest_atom_with_the_most_spin_Å": 2.0, "neighbours": "4 O at 1.94 to 2.00 Å", "spin_on_each_atom": {"HSE06": 0.005, "DD-PBE0": 0.006, "r²SCAN": 0.011, "PBEsol": 0.013, "PBEsol on the mesh": 0.013}, "spin_in_its_sphere_in_HSE06": {"s": -0.005, "p": -0.006, "d": 0.016}, "isotropic_a_MHz": {"HSE06": -18.9, "DD-PBE0": -19.0, "r²SCAN": -19.1, "PBEsol": -13.8, "PBEsol on the mesh": -13.9}, "axial_b_MHz": {"HSE06": -1.74, "DD-PBE0": -1.82, "r²SCAN": -2.15, "PBEsol": -2.03, "PBEsol on the mesh": -2.03}, "principal_values_in_HSE06_MHz": [-22.4, -17.6, -16.7], "axis_of_b_in_HSE06": "0.47 -0.25 0.85", "quadrupole_coupling_eQVzz/h_MHz": {"HSE06": 13.5, "DD-PBE0": 13.4, "r²SCAN": 10.6, "PBEsol": 9.33, "PBEsol on the mesh": 9.41}, "η_in_HSE06": 0.41}, {"nucleus": "⁶⁷Zn", "count": 1, "place_Å": "4.08 -0.53 -1.11", "from_the_nearest_atom_with_the_most_spin_Å": 2.0, "neighbours": "4 O at 1.93 to 2.00 Å", "spin_on_each_atom": {"HSE06": 0.005, "DD-PBE0": 0.005, "r²SCAN": 0.01, "PBEsol": 0.013, "PBEsol on the mesh": 0.013}, "spin_in_its_sphere_in_HSE06": {"s": -0.005, "p": -0.006, "d": 0.015}, "isotropic_a_MHz": {"HSE06": -18.7, "DD-PBE0": -18.7, "r²SCAN": -18.8, "PBEsol": -13.7, "PBEsol on the mesh": -13.7}, "axial_b_MHz": {"HSE06": -1.71, "DD-PBE0": -1.78, "r²SCAN": -2.03, "PBEsol": -1.88, "PBEsol on the mesh": -1.85}, "principal_values_in_HSE06_MHz": [-22.1, -17.4, -16.5], "axis_of_b_in_HSE06": "0.02 0.54 0.84", "quadrupole_coupling_eQVzz/h_MHz": {"HSE06": 14.2, "DD-PBE0": 14.1, "r²SCAN": 11.5, "PBEsol": 10.3, "PBEsol on the mesh": 10.4}, "η_in_HSE06": 0.46}, {"nucleus": "⁶⁷Zn", "count": 1, "place_Å": "2.35 0.47 -3.85", "from_the_nearest_atom_with_the_most_spin_Å": 2.01, "neighbours": "4 O at 1.92 to 2.01 Å", "spin_on_each_atom": {"HSE06": 0.007, "DD-PBE0": 0.008, "r²SCAN": 0.014, "PBEsol": 0.017, "PBEsol on the mesh": 0.017}, "spin_in_its_sphere_in_HSE06": {"s": -0.004, "p": -0.007, "d": 0.018}, "isotropic_a_MHz": {"HSE06": -17.3, "DD-PBE0": -17.4, "r²SCAN": -17.7, "PBEsol": -12.9, "PBEsol on the mesh": -13.1}, "axial_b_MHz": {"HSE06": 2.14, "DD-PBE0": 2.25, "r²SCAN": 2.77, "PBEsol": 2.63, "PBEsol on the mesh": 2.59}, "principal_values_in_HSE06_MHz": [-20.0, -18.9, -13.0], "axis_of_b_in_HSE06": "0.64 0.36 0.68", "quadrupole_coupling_eQVzz/h_MHz": {"HSE06": 14.0, "DD-PBE0": 13.8, "r²SCAN": 9.05, "PBEsol": 7.15, "PBEsol on the mesh": 7.37}, "η_in_HSE06": 0.26}, {"nucleus": "¹⁷O", "count": 1, "place_Å": "5.62 0.49 -1.80", "from_the_nearest_atom_with_the_most_spin_Å": 3.0, "neighbours": "4 Zn at 1.96 to 1.98 Å", "spin_on_each_atom": {"HSE06": 0.031, "DD-PBE0": 0.033, "r²SCAN": 0.042, "PBEsol": 0.041, "PBEsol on the mesh": 0.041}, "spin_in_its_sphere_in_HSE06": {"s": 0.001, "p": 0.029}, "isotropic_a_MHz": {"HSE06": -4.35, "DD-PBE0": -4.07, "r²SCAN": -4.93, "PBEsol": -1.37, "PBEsol on the mesh": -2.12}, "core's_part_of_a_in_HSE06_MHz": 4.85, "axial_b_MHz": {"HSE06": -5.83, "DD-PBE0": -6.1, "r²SCAN": -7.56, "PBEsol": -6.92, "PBEsol on the mesh": -6.69}, "principal_values_in_HSE06_MHz": [-16.0, 1.51, 1.45], "axis_of_b_in_HSE06": "0.99 0.14 -0.06", "quadrupole_coupling_eQVzz/h_MHz": {"HSE06": -0.47, "DD-PBE0": -0.5, "r²SCAN": -0.61, "PBEsol": -0.59, "PBEsol on the mesh": -0.52}, "η_in_HSE06": 0.47}, {"nucleus": "¹⁷O", "count": 1, "place_Å": "4.01 3.28 -1.79", "from_the_nearest_atom_with_the_most_spin_Å": 3.01, "neighbours": "4 Zn at 1.96 to 1.99 Å", "spin_on_each_atom": {"HSE06": 0.03, "DD-PBE0": 0.032, "r²SCAN": 0.041, "PBEsol": 0.04, "PBEsol on the mesh": 0.039}, "spin_in_its_sphere_in_HSE06": {"s": 0.001, "p": 0.028}, "isotropic_a_MHz": {"HSE06": -4.21, "DD-PBE0": -3.95, "r²SCAN": -4.78, "PBEsol": -1.4, "PBEsol on the mesh": -1.95}, "core's_part_of_a_in_HSE06_MHz": 4.71, "axial_b_MHz": {"HSE06": -5.67, "DD-PBE0": -5.95, "r²SCAN": -7.33, "PBEsol": -6.76, "PBEsol on the mesh": -6.46}, "principal_values_in_HSE06_MHz": [-15.5, 1.49, 1.43], "axis_of_b_in_HSE06": "0.61 0.79 -0.04", "quadrupole_coupling_eQVzz/h_MHz": {"HSE06": -0.55, "DD-PBE0": -0.58, "r²SCAN": -0.61, "PBEsol": -0.53, "PBEsol on the mesh": -0.52}, "η_in_HSE06": 0.54}, {"nucleus": "⁶⁷Zn", "count": 1, "place_Å": "7.25 -0.45 -1.17", "from_the_nearest_atom_with_the_most_spin_Å": 4.8, "neighbours": "4 O at 1.96 to 1.98 Å", "spin_on_each_atom": {"HSE06": 0.001, "DD-PBE0": 0.001, "r²SCAN": 0.003, "PBEsol": 0.004, "PBEsol on the mesh": 0.004}, "spin_in_its_sphere_in_HSE06": {"p": 0.001, "d": 0.001}, "isotropic_a_MHz": {"HSE06": -1.6, "DD-PBE0": -1.68, "r²SCAN": -3.54, "PBEsol": -2.88, "PBEsol on the mesh": -2.43}, "axial_b_MHz": {"HSE06": 0.31, "DD-PBE0": 0.33, "r²SCAN": 0.46, "PBEsol": 0.44, "PBEsol on the mesh": 0.49}, "principal_values_in_HSE06_MHz": [-2.01, -1.82, -0.98], "axis_of_b_in_HSE06": "0.79 -0.51 0.33", "quadrupole_coupling_eQVzz/h_MHz": {"HSE06": -2.11, "DD-PBE0": -2.1, "r²SCAN": -1.6, "PBEsol": -1.32, "PBEsol on the mesh": -1.44}, "η_in_HSE06": 0.64}], "agreement_between_methods": {"about": "Each is against HSE06. The overlap is 1 − Σ|s − s′|/Σ(|s| + |s′|) over all atoms, and is 1 where their spins are the same. The counts and the mean are over the shells above that have a principal value of 5 MHz or more in HSE06, and the mean is of the changes' sizes, in the principal value whose axis lies nearest to that of HSE06's largest. DD-PBE0 has nearly HSE06's share of exact exchange in this host, so their agreement is little test.", "DD-PBE0": {"overlap_of_the_atoms'_spins": 0.99, "shells_with_the_same_sign_of_a": "6 of 6", "same_strongest_shell": true, "mean_change_in_the_largest_principal_value_percent": 1}, "r²SCAN": {"overlap_of_the_atoms'_spins": 0.69, "shells_with_the_same_sign_of_a": "6 of 6", "same_strongest_shell": true, "mean_change_in_the_largest_principal_value_percent": 14}, "PBEsol": {"overlap_of_the_atoms'_spins": 0.55, "shells_with_the_same_sign_of_a": "6 of 6", "same_strongest_shell": true, "mean_change_in_the_largest_principal_value_percent": 22}}, "host_crystal": {"space_group": "P6_3mc", "primitive_cell_Å": ["3.2354 0.0000 0.0000", "-1.6177 2.8020 0.0000", "0.0000 0.0000 5.2115"], "supercell_matrix": [[2, 4, -1], [1, -3, -1], [-4, -3, -1]], "nearest_image_Å": 12.4}, "run_times": ["a rough start in PBEsol or PBEsol+U, an HSE06 relaxation, and the couplings in HSE06 and then in the three other methods, and in PBEsol on a mesh, in VASP (139 atoms): 5,521 s on 32 vCPUs (AMD EPYC)."]}